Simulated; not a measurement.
{"formula": "Zn2SnGeP4", "space_group": "I-4", "property": "elastic stiffness", "method": {"name": "r²SCAN, from the stresses under strains of about 1% with the atoms relaxed, at 0 K", "program": "dft", "known_error": "In our tests of r²SCAN on semiconductors and insulators without moments, the bulk modulus was typically 6% from the measured one (167 crystals), and the shear modulus 4%, mostly too high (57)."}, "notes": ["The constants are the independent ones, in Voigt's notation, with x along a and y in the plane of a and b.", "The first three moduli are a polycrystal's, as Hill's means of Reuss's and Voigt's bounds, and they give the sound speeds and the Debye temperature. The hydrostatic bulk modulus is a single crystal's, in the limit of zero pressure. The minimum conductivity is Cahill's estimate of what vibrations alone would carry in the same solid fully disordered, at high temperature, and isn't the crystal's.", "An elastically stable crystal can still have unstable vibrations.", "The values leave out spin–orbit coupling.", "The remaining notes are on the crystal's structure and ground state.", "The gap in r²SCAN is typically 20 to 30% too narrow, by our tests."], "values": {"bulk_modulus_GPa": 78.6, "shear_modulus_GPa": 48.6, "young_modulus_GPa": 121, "poisson_ratio": 0.24, "elastically_stable": true, "elastic_constants_GPa": {"C11": 122, "C12": 55.4, "C13": 56.9, "C33": 124, "C44": 63.0, "C66": 62.0, "C16": -0.5}, "density_g_per_cm3": 4.36, "hydrostatic_bulk_modulus_GPa": 78.6, "bulk_modulus_bounds_GPa": [78.6, 78.6], "shear_modulus_bounds_GPa": [46.3, 50.9], "universal_anisotropy_index": 0.5, "bulk_over_shear_modulus": 1.62, "young_moduli_along_x_y_z_GPa": [87.5, 87.5, 87.5], "linear_compressibilities_along_x_y_z_per_TPa": [4.3, 4.3, 4.12], "longitudinal_sound_speed_km_per_s": 5.73, "transverse_sound_speed_km_per_s": 3.34, "mean_sound_speed_km_per_s": 3.7, "debye_temperature_K": 398, "minimum_lattice_thermal_conductivity_W_per_m_K": 0.9}, "structure": {"cell": {"a": 5.548, "c": 11.037}, "sites": [["Zn", "2a", 0, 0, 0], ["Zn", "2c", 0, 0.5, 0.25], ["Sn", "2b", 0, 0, 0.5], ["Ge", "2d", 0, 0.5, 0.75], ["P", "8g", 0.2349, 0.2417, 0.8694]], "relaxed_in": "r²SCAN", "starting_structure": "a calculated one from the Open Quantum Materials Database"}, "ground_state": {"method": "r²SCAN", "program": "dft", "energy_above_hull_meV_per_atom": 7, "magnetic_order": "none"}, "run_times": {"this_property": ["r²SCAN relaxation in a fixed cell for the elastic constants, 4 runs (8 atoms, 128 k-points): from 18 s (5 steps) to 23 s (6 steps) on 16 vCPUs, summing to 83 s."]}}